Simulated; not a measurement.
{"formula": "ZrMo2", "space_group": "P6_3/mmc", "property": "plasma frequency and Fermi velocity", "method": {"name": "r²SCAN", "program": "The DFT code and BoltzTraP2 26.3.1", "known_error": "In our tests on 28 metals, its plasma frequencies missed the measured ones by 13% in the median and were mostly too high, most of all in the magnets Fe and FeSn, at 1.7 and 2.6 times the measured."}, "notes": ["BoltzTraP2 interpolated the bands from 95 irreducible k-points. The sums over the Fermi surface are at 300 K, without spin–orbit coupling. The plasma frequency is Drude's, unscreened. All electrons are taken to have one mean free path λ, which isn't calculated. Correlations that make electrons heavier are left out."], "structure": {"cell": {"a": 5.418, "c": 8.624}, "sites": [["Zr", "4f", "1/3", "2/3", 0.0599], ["Mo", "2a", 0, 0, 0], ["Mo", "6h", 0.8308, 0.6616, 0.25]], "relaxed_in": "r²SCAN", "starting_structure": "a calculated one from the Open Quantum Materials Database"}, "values": {"plasma_frequency_eV": 4.35, "rms_fermi_velocity_1e5_m_per_s": 5.18, "resistivity_times_mean_free_path_1e-16_ohm_m2": 14.1, "lowest_plasma_frequency_eV": 4.28, "highest_plasma_frequency_eV": 4.48, "resistivity_times_mean_free_path_along_best_axis_1e-16_ohm_m2": 13.7, "resistivity_times_mean_free_path_along_worst_axis_1e-16_ohm_m2": 14.3}, "ground_state": {"method": "r²SCAN", "program": "dft", "energy_above_hull_meV_per_atom": 26, "magnetic_order": "none"}, "notes_on_the_results": {"notes": ["The plasma frequency is 4.28 eV in the ab plane and 4.48 along c, with a root mean square of 4.35. On their own k-mesh, these sums have 0.49 states per eV and atom at the Fermi level.", "The resistivity times λ is 14.3 × 10⁻¹⁶ Ω m² in the ab plane and 13.7 along c, with a harmonic mean of 14.1.", "The remaining notes are on the crystal's structure and ground state.", "The crystal lies 26 meV per atom above another structure of this formula, a measured one (COD 1522745) in space group Fd-3m."]}, "run_times": {"this_property": ["r²SCAN single point with band energies (12 atoms, 320 k-points, bands at 48 k-points): 20 s on 4 vCPUs (Intel Xeon).", "r²SCAN single point with band energies, 2 runs (12 atoms, 320 k-points): 11 s (bands at 95 k-points) and 55 s (bands at 320 k-points) on 16 vCPUs (Intel Xeon).", "BoltzTraP2, band interpolation and Boltzmann transport, 2 runs (12 atoms, 12 bands): 5 s (95 irreducible k-points) and 6 s (48 irreducible k-points) on 4 vCPUs (Intel Xeon).", "Together these used 20 vCPU-minutes."]}}